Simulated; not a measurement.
{"formula": "FrAlP2S7", "space_group": "C2", "property": "refractive index and optical absorption", "method": {"name": "r²SCAN+rVV10 by independent particles, moved to HSE06's gap, without excitons, local fields, phonons or spin–orbit coupling", "program": "dft", "known_error": "In our tests on 54 crystals with direct gaps over 1.2 eV, it missed the refractive index measured below the gap by 3% on average, while Abbe numbers were about a quarter too high, and absorption near the edge was often only half the measured."}, "notes": ["Local fields, which are strong in a molecule or a molecular ion, would lower the index most along its bonds, and can halve the birefringence.", "The onsets share the error of HSE06's gap. In our tests on 150 semiconductors to which it gave 1 to 4 eV, HSE06 missed the measured gap by 0.3 eV on average, and was up to about 1 eV too narrow in ionic ones.", "The remaining notes are on the crystal's structure and ground state.", "Nearly all the compounds of Fr from which the hull is built are copies of like elements' compounds, so a missing competing phase is likelier than usual.", "The gap in r²SCAN+rVV10 is typically 20 to 30% too narrow, by our tests."], "structure": {"cell": {"a": 8.601, "b": 9.525, "c": 6.883, "beta": 97.34}, "sites": [["Fr", "2a", 0, 0, 0], ["Al", "2b", 0, 0.5861, 0.5], ["P", "4c", 0.2001, 0.2359, 0.5721], ["S", "2b", 0, 0.1024, 0.5], ["S", "4c", 0.1377, 0.4093, 0.7118], ["S", "4c", 0.1591, 0.6132, 0.2391], ["S", "4c", 0.1845, 0.758, 0.6637]], "relaxed_in": "r²SCAN+rVV10", "starting_structure": "a guess, made by putting other elements into a known structure and scaling its cell"}, "values": {"refractive_index_at_long_wavelengths": 2.17, "electronic_permittivity": 4.73, "refractive_index_at_589_nm": 2.26, "refractive_index_at_589_nm_by_polarisation": {"nearly perpendicular to the ab plane": 2.16, "along b": 2.27, "at 5° from a": 2.34}, "birefringence_at_long_wavelengths": 0.151, "birefringence_at_589_nm": 0.188, "abbe_number": 19, "onset_of_direct_absorption_at_1_per_μm_eV": 3.84, "onset_above_band_gap_eV": 0.15, "onset_of_direct_absorption_at_10_per_μm_eV": 4.05, "direct_absorption_at_589_nm_per_μm": 0, "efficiency_of_an_ideal_solar_cell_0.5_μm_thick_by_direct_absorption_percent": 0.3}, "ground_state": {"method": "r²SCAN+rVV10", "program": "dft", "energy_above_hull_meV_per_atom": 0, "magnetic_order": "none"}, "notes_on_the_results": {"notes": ["Every transition is moved up by 0.76 eV, which makes the least direct gap 3.73 eV, as in HSE06. The band gap in HSE06 is 3.69 eV, and without phonons nothing is absorbed between the two.", "The transition across r²SCAN+rVV10's least direct gap, at Γ, is weak: its Kane energy 2|p|²/m is 0.19 eV, as a mean over polarisations. The first transition at that point whose mean Kane energy is 1 eV or more lies 1.22 eV higher.", "Some polarisation reaches 1 per μm at 3.75 eV, and at 3.93 eV all of them do, a spread of 0.18 eV. The first polarisation lies nearly perpendicular to the bc plane and the last along c, 79° apart.", "Up to 11 eV, the mean ε₂, smoothed by 0.1 eV, has peaks of 4.5 at 5.4 eV, 5.8 at 6.4 eV and 7.8 at 8.8 eV."]}, "run_times": {"this_property": ["HSE06 single point with band energies (11 atoms, 42 k-points, bands at 5 k-points): 31 s on 16 vCPUs (Intel Xeon).", "r²SCAN+rVV10 single point with independent-particle optics, 2 runs (11 atoms, 60 k-points): 78 s (1 k-point for the optics, 23 empty bands) and 6.0 min (52 empty bands, k·p interpolation between the k-points) on 4 vCPUs (Intel Xeon).", "Together these used 38 vCPU-minutes."]}}